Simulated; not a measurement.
{"material": "amorphous Sb₂₅Ge₂₁Se₅₄", "nominal_atomic_percent": {"Ge": 21.0, "Sb": 25.0, "Se": 54.0}, "how_its_cells_were_made": "A learned potential (a NEP) cooled 6 melts of about 100 atoms (starting temperature 1200 K) at 0.7 K/ps, under 0.3 GPa, and another, PET-MAD, annealed them. VASP, in r²SCAN+rVV10 without spin, then relaxed each glass's atoms and volume at 0 K. The melts were cooled under a load, which was chosen to bring six trial glasses near their measured densities. So fast a quench leaves more disorder than a real glass has, and the composition may really crystallise or unmix.", "cell": "Number 3 of 6. One cell's values scatter about the glass's.", "atoms_in_the_cell": {"Ge": 20, "Sb": 24, "Se": 52}, "structure": {"method": "A learned potential's quench, last relaxed in r²SCAN+rVV10 by our DFT code.", "cubic_cell_side_angstrom": 14.084, "positions_angstrom": {"Ge": [[11.15, 1.21, 6.65], [13.07, 7.76, 6.64], [6.41, 0.9, 11.39], [6.03, 4.44, 1.81], [1.38, 11.13, 1.92], [2.62, 12.54, 5.19], [3.86, 13.89, 13.77], [8.84, 12.1, 4.97], [6.26, 6.85, 1.59], [13.65, 2.44, 4.89], [5.86, 10.21, 3.47], [7.09, 7.05, 13.37], [7.84, 5.55, 4.63], [7.47, 13.9, 0.55], [11.15, 6.74, 4.21], [1.16, 13.27, 3.25], [8.37, 9.4, 10.82], [3.36, 2.07, 11.23], [8.84, 2.98, 9.63], [9.59, 5.79, 7.39]], "Sb": [[5.87, 3.37, 7.85], [9.79, 3.29, 1.89], [1.13, 9.94, 8.33], [13.0, 6.18, 12.73], [4.32, 8.65, 1.16], [8.82, 10.42, 1.75], [5.98, 11.14, 8.05], [2.21, 4.8, 3.46], [4.47, 8.33, 10.09], [12.88, 10.47, 12.32], [12.94, 1.07, 1.22], [1.65, 10.88, 11.76], [2.99, 6.61, 13.65], [2.39, 6.13, 7.06], [11.15, 13.6, 2.96], [13.74, 13.16, 9.9], [12.57, 2.3, 10.95], [5.17, 0.55, 3.14], [4.83, 0.97, 9.23], [2.16, 8.76, 3.12], [12.29, 8.8, 2.13], [8.42, 12.77, 8.79], [1.87, 4.32, 10.99], [9.06, 5.67, 12.09]], "Se": [[2.04, 8.23, 11.53], [1.91, 2.86, 5.18], [12.99, 0.15, 5.17], [10.83, 1.9, 14.03], [2.03, 12.48, 7.47], [0.01, 3.83, 13.05], [13.2, 11.09, 1.07], [8.37, 2.17, 7.48], [3.74, 4.99, 8.95], [11.65, 0.44, 9.07], [9.47, 11.47, 10.78], [10.83, 5.62, 13.99], [2.79, 11.42, 14.03], [12.8, 10.78, 9.45], [13.99, 7.14, 0.88], [4.0, 5.94, 4.91], [10.32, 10.33, 3.83], [6.63, 3.63, 3.95], [12.46, 3.34, 6.68], [8.74, 1.41, 11.4], [5.12, 2.3, 12.87], [7.16, 10.33, 5.51], [8.16, 7.22, 2.96], [3.72, 3.96, 1.38], [7.02, 9.36, 12.8], [5.16, 5.92, 12.4], [7.63, 3.44, 0.31], [2.74, 0.64, 2.12], [13.93, 7.32, 8.76], [3.6, 8.42, 7.55], [7.23, 6.38, 6.7], [10.07, 11.79, 7.06], [5.84, 12.38, 2.02], [14.02, 9.87, 6.02], [4.44, 10.89, 10.33], [13.08, 3.25, 2.71], [7.03, 4.49, 9.92], [6.46, 12.89, 12.5], [10.69, 8.01, 6.42], [7.19, 8.91, 8.8], [13.52, 6.3, 4.84], [2.0, 0.37, 12.19], [12.62, 13.06, 12.29], [10.98, 4.1, 9.81], [3.64, 10.25, 4.72], [4.63, 13.85, 5.49], [9.28, 1.22, 3.44], [0.46, 2.88, 9.35], [9.64, 12.61, 0.6], [10.36, 8.83, 0.42], [10.04, 7.7, 10.77], [9.99, 4.63, 5.1]]}}, "density": {"method": "The volume that VASP's r²SCAN+rVV10 gave after the learned potential's quench.", "known_error": "It was about 4% under the measured density in 32 chalcogenide glasses and films.", "g_per_cm3": 5.04}, "thermal_conductivity": {"method": "Calculated by the harmonic theory of Allen and Feldman, in r²SCAN+rVV10 without spin, by our plane-wave PAW DFT code. That relaxed the cell's atoms again at its volume, to 0.003 eV/Å, and found its force constants by perturbation theory, at 300 eV and Γ. They were interpolated to 4×4×4 wavevectors, with the long-ranged forces of the Born charges. A mode's diffusivity sums its couplings to the others by the heat flux, and we gave that sum's delta function a Gaussian's standard deviation of 0.38 meV, which is four spacings of the lower half of the modes. The modes have Bose–Einstein statistics, and the structure is frozen at every temperature. Anharmonicity, the long free paths of sound waves, any electrons' heat and a film's interfaces are left out.", "known_error": "It usually reads low, and it failed its check on changes. For about 35 chalcogenide glasses and films at room temperature, it gave a median of about 0.75 of the measured value, and 0.6 to 1.15 for eight in ten. Most bulk selenides read about 0.7, as did Ge₂Sb₂Te₅, the best-measured film, while one laboratory's films and two Te-rich glasses mostly read high. It followed the changes among bulk Ge–Ga–Se glasses, but among like tellurides it did worse than assuming none. Other temperatures are unchecked, and many such glasses soften or crystallise below 600 K.", "at_300_k_w_per_m_k": 0.164, "along_x_y_and_z_at_300_k_w_per_m_k": [0.174, 0.148, 0.169], "by_temperature_w_per_m_k": {"100 K": 0.148, "150 K": 0.157, "200 K": 0.161, "250 K": 0.163, "300 K": 0.164, "400 K": 0.165, "500 K": 0.165, "600 K": 0.166}}, "dielectric_response": {"method": "Perturbation theory in r²SCAN+rVV10 by our DFT code, on one shifted k-point, with the ions' part from the harmonic modes at Γ. One soft mode can dominate that part in a cell.", "known_error": "These weren't checked against measurements, and defect levels in a quenched cell's gap can inflate them. In 99 chalcogenide cells the electronic constant was a median 6% above that of a method in VASP, and the static one 9%. In this cell, the program warned that the k-points may be too few for this response.", "electronic_dielectric_constant": 11.3, "static_dielectric_constant": 24.6, "mean_born_charges_e": {"Ge": 2.06, "Sb": 2.48, "Se": -1.94}}, "run_times": ["r²SCAN+rVV10 relaxation, perturbation theory with a field and Allen–Feldman sums in our DFT code (96 atoms): 845 s on 16 vCPUs (AMD EPYC)."]}